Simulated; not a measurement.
{"formula": "C26H18Cl2N2Pd", "space_group": "P-1", "property": "electric field gradients and quadrupole couplings", "method": {"name": "r²SCAN+rVV10", "program": "dft", "known_error": "In our tests on 74 crystals, 83 quadrupole couplings of various elements lay typically 10% from the measured ones, and within 25% four times in five, though small ones can be far off."}, "notes": ["The gradients are for atoms at rest. Vzz is the tensor's principal value of largest size. A coupling is the size of eQVzz/h, for the isotope's tabulated quadrupole moment Q (Stone, IAEA, INDC(NDS)-0833, 2021). A site's number counts its element's sites in the structure's order.", "Our tests had no ²H, and no ¹⁴N in a molecule. Where water or a CH₃, NH₃ or NH₄ group turns, a measured coupling is an average, and can be far smaller."], "caution": "Some of these results are doubtful; see the notes after them.", "values": {"sites": {"N": {"Vzz_1e21_V_per_m2": 2.96, "asymmetry": 0.99, "isotope": "14N", "quadrupole_coupling_size_MHz": 1.46, "highest_NQR_line_MHz": 1.46}, "H1": {"Vzz_1e21_V_per_m2": 2.85, "asymmetry": 0.05, "isotope": "2H", "quadrupole_coupling_size_MHz": 0.197, "highest_NQR_line_MHz": 0.15}, "H2": {"Vzz_1e21_V_per_m2": 2.95, "asymmetry": 0.08, "isotope": "2H", "quadrupole_coupling_size_MHz": 0.204, "highest_NQR_line_MHz": 0.157}, "H3": {"Vzz_1e21_V_per_m2": 2.78, "asymmetry": 0.07, "isotope": "2H", "quadrupole_coupling_size_MHz": 0.192, "highest_NQR_line_MHz": 0.148}, "H4": {"Vzz_1e21_V_per_m2": 2.88, "asymmetry": 0.04, "isotope": "2H", "quadrupole_coupling_size_MHz": 0.199, "highest_NQR_line_MHz": 0.152}, "H5": {"Vzz_1e21_V_per_m2": 2.95, "asymmetry": 0.08, "isotope": "2H", "quadrupole_coupling_size_MHz": 0.204, "highest_NQR_line_MHz": 0.157}, "H6": {"Vzz_1e21_V_per_m2": 2.75, "asymmetry": 0.05, "isotope": "2H", "quadrupole_coupling_size_MHz": 0.19, "highest_NQR_line_MHz": 0.145}, "H7": {"Vzz_1e21_V_per_m2": 2.91, "asymmetry": 0.05, "isotope": "2H", "quadrupole_coupling_size_MHz": 0.201, "highest_NQR_line_MHz": 0.153}, "H8": {"Vzz_1e21_V_per_m2": 2.91, "asymmetry": 0.06, "isotope": "2H", "quadrupole_coupling_size_MHz": 0.201, "highest_NQR_line_MHz": 0.154}, "H9": {"Vzz_1e21_V_per_m2": 2.77, "asymmetry": 0.06, "isotope": "2H", "quadrupole_coupling_size_MHz": 0.191, "highest_NQR_line_MHz": 0.146}, "Pd": {"Vzz_1e21_V_per_m2": null}, "C1": {"Vzz_1e21_V_per_m2": 3.11, "asymmetry": 0.19}, "C2": {"Vzz_1e21_V_per_m2": -2.58, "asymmetry": 0.87}, "C3": {"Vzz_1e21_V_per_m2": 2.3, "asymmetry": 0.47}, "C4": {"Vzz_1e21_V_per_m2": 3.14, "asymmetry": 0.36}, "C5": {"Vzz_1e21_V_per_m2": 3.57, "asymmetry": 0.1}, "C6": {"Vzz_1e21_V_per_m2": 2.57, "asymmetry": 0.34}, "C7": {"Vzz_1e21_V_per_m2": -2.57, "asymmetry": 0.89}, "C8": {"Vzz_1e21_V_per_m2": 4.06, "asymmetry": 0.07}, "C9": {"Vzz_1e21_V_per_m2": 2.41, "asymmetry": 0.42}, "C10": {"Vzz_1e21_V_per_m2": 2.57, "asymmetry": 0.34}, "C11": {"Vzz_1e21_V_per_m2": 3.33, "asymmetry": 0.15}, "C12": {"Vzz_1e21_V_per_m2": 3.32, "asymmetry": 0.32}, "C13": {"Vzz_1e21_V_per_m2": 2.78, "asymmetry": 0.27}, "Cl": {"Vzz_1e21_V_per_m2": 19.2, "asymmetry": 0.15, "Vzz_axis": "towards a neighbouring Pd", "isotope": "35Cl", "quadrupole_coupling_size_MHz": 38.0, "highest_NQR_line_MHz": 19.0}}}, "structure": {"cell": {"a": 8.034, "b": 8.832, "c": 8.964, "alpha": 66.47, "beta": 75.54, "gamma": 67.21}, "sites": [["N", "2i", 0.1019, 0.7574, 0.9765], ["H", "2i", 0.0488, 0.3175, 0.5233], ["H", "2i", 0.1293, 0.0062, 0.2308], ["H", "2i", 0.1627, 0.4299, 0.667], ["H", "2i", 0.1968, 0.0419, 0.4667], ["H", "2i", 0.1917, 0.7664, 0.2344], ["H", "2i", 0.3196, 0.3076, 0.9099], ["H", "2i", 0.3968, 0.5235, 0.4254], ["H", "2i", 0.4564, 0.7665, 0.6134], ["H", "2i", 0.48, 0.1914, 0.1534], ["Pd", "1a", 0, 0, 0], ["C", "2i", 0.0163, 0.3068, 0.4185], ["C", "2i", 0.0619, 0.7352, 0.85], ["C", "2i", 0.0632, 0.1273, 0.256], ["C", "2i", 0.101, 0.5557, 0.6843], ["C", "2i", 0.1007, 0.1481, 0.3861], ["C", "2i", 0.1428, 0.5717, 0.821], ["C", "2i", 0.216, 0.6221, 0.0811], ["C", "2i", 0.2598, 0.4329, 0.9286], ["C", "2i", 0.2564, 0.6418, 0.2157], ["C", "2i", 0.2983, 0.4546, 0.0601], ["C", "2i", 0.3707, 0.5047, 0.3223], ["C", "2i", 0.4172, 0.3163, 0.1724], ["C", "2i", 0.4528, 0.3401, 0.3012], ["Cl", "2i", 0.227, 0.0819, 0.8026]], "relaxed_in": "r²SCAN+rVV10", "starting_structure": "a measured one from the Crystallography Open Database"}, "ground_state": {"method": "r²SCAN+rVV10", "program": "dft", "energy_above_hull_meV_per_atom": 202, "magnetic_order": "none"}, "notes_on_the_results": {"notes": ["In 10²¹ V/m², Vzz comes out as −12.5 (asymmetry 0.12) at Pd. That isn't given as a value, since it's what is left of large parts that cancel, on which our codes have disagreed.", "By Löwdin's projections, Cl's p orbital along the axis of Vzz holds 1.64 electrons, and the two across it 1.96 each on average. These counts move charge from anions to cations, so they compare only between sites with like neighbours, and to about 0.03 electron. In our tests such counts followed large changes of a gradient, but not always those of about 10%.", "Where the asymmetry is near 1, Vzz's sign and axis say little.", "The remaining notes are on the crystal's structure and ground state.", "In our tests on crystals of molecules, so narrow a gap in r²SCAN+rVV10 was typically 25 to 40% narrower than HSE06's."]}, "run_times": {"this_property": ["r²SCAN+rVV10 single point with electric field gradients (49 atoms, 80 k-points): 26 s on 16 vCPUs (AMD EPYC).", "r²SCAN+rVV10 single point (49 atoms, 80 k-points): 51 s on 16 vCPUs (AMD EPYC).", "Together these used 21 vCPU-minutes."]}}